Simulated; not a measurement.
{"formula": "HfZr2Mn9", "space_group": "P3m1", "property": "magnetic ground state among collinear orders", "method": {"name": "r²SCAN", "program": "dft", "known_error": "On metals of V to Ni other than oxides and halides in our tests, it told rightly whether a magnet has a net moment or is an antiferromagnet in 82 of 96, made strong magnets' net moments 14% too large on average, and gave moments to 13 of 22 that have no magnetic order. Its competing phases and elements may have used any of our builds. Put on one zero, their energies agreed within 0.13 meV per atom in nine of ten, but about one magnetic run in fifty ended in another state."}, "notes": ["The moments are spins alone, and a site's is that within a sphere whose radius is about 0.4 of its atom's shortest bond.", "A label such as Zr1 counts that element's sites, in the structure's order.", "The values with spin–orbit coupling rest on a further run, with no atom moved and the spins started along c. All the others leave it out.", "Plain r²SCAN's moments in the antiferromagnetic metals that we tested were about right where the measured ones are large, but 1 to 2 μB too high where those are about 2 μB or less. Plain r²SCAN also gives moments, small or large, to many metals that have no magnetic order.", "r²SCAN's large moments on Mn made several metals' volumes over 5% too large in our tests."], "caution": "Some of these results are doubtful; see the notes after them.", "structure": {"cell": {"a": 5.177, "c": 8.244}, "sites": [["Hf", "1a", 0, 0, 0], ["Zr", "1b", "1/3", "2/3", 0.1463], ["Zr", "1b", "1/3", "2/3", 0.5115], ["Mn", "1a", 0, 0, 0.6379], ["Mn", "1c", "2/3", "1/3", 0.0752], ["Mn", "1c", "2/3", "1/3", 0.5767], ["Mn", "3d", 0.4953, 0.5047, 0.8243], ["Mn", "3d", 0.8378, 0.1622, 0.3246]], "relaxed_in": "r²SCAN", "starting_structure": "a calculated one, made by putting other elements into a structure from the Materials Project or the Crystallography Open Database and relaxing it with the learned potential PET-OMat"}, "values": {"magnetic_order": "antiferromagnetic", "kind_of_order_is_decided_in_this_method": true, "net_moment_μB_per_formula_unit": 0.0, "site_moments_μB": {"Hf": [0.15, -0.15], "Zr1": [0.26, -0.26], "Zr2": [0.25, -0.25], "Mn1": [4.04, -4.04], "Mn2": [3.2, -3.2], "Mn3": [3.29, -3.29], "Mn4": [3.33, -3.33, 3.22, -3.22], "Mn5": [3.27, -3.27, 3.17, -3.17]}, "with_spin_orbit": {"sizes_of_spin_moments_μB": {"Hf": 0.15, "Zr": 0.26, "Mn": {"from": 3.16, "to": 4.04}}}, "without_it_on_the_same_k_points": {"sizes_of_spin_moments_μB": {"Hf": 0.15, "Zr": 0.26, "Mn": {"from": 3.17, "to": 4.04}}}, "list_of_orders": [{"order": "the ground state's order (spins opposed in 2/3 of the Mn4–Mn4 pairs at 2.49 Å, all of the Mn3–Mn4 pairs at 2.56 Å and none of the Mn4–Mn5 pairs at 4.45 Å)", "energy_meV_per_magnetic_atom": -199}, {"order": "spins opposed in 2/3 of the Mn4–Mn4 pairs at 2.49 Å, 2/3 of the Mn3–Mn4 pairs at 2.56 Å and 1/3 of the Mn4–Mn5 pairs at 4.45 Å", "energy_meV_per_magnetic_atom": -185}, {"order": "spins opposed in 2/3 of the Mn4–Mn4 pairs at 2.49 Å, 2/3 of the Mn3–Mn4 pairs at 2.56 Å and 2/3 of the Mn4–Mn5 pairs at 4.45 Å", "energy_meV_per_magnetic_atom": -180}, {"order": "parallel spins on Mn1, Mn2, Mn3, Mn4 and Mn5 with Hf, Zr1 and Zr2 opposed", "energy_meV_per_magnetic_atom": 0}]}, "ground_state": {"method": "r²SCAN", "program": "dft", "energy_above_hull_meV_per_atom": 36}, "notes_on_the_results": {"notes": ["By their coarse meshes of k-points, the list's energies can be several meV off.", "Spins are opposed in 2/3 of the Mn4–Mn4 pairs at 2.52 Å and in 2/3 of the Mn5–Mn5 pairs at 2.52 Å.", "This is the lowest state found from 94 collinear starts. The list's distances and energies, per Mn, are from rougher runs with fewer k-points, on one structure close to the final one. With the two compared states relaxed and with the full k-points, this state lies 192 meV per Mn below the state whose large Mn spins are parallel. The list leaves out further states, from −180 up.", "By our own fit to the orders' energies, the couplings compete. So a non-collinear order, which this search leaves out, may be lower.", "In its magnetic order, a distortion strains the crystal by up to 1.1% and shifts atoms by up to 0.07 Å, which is averaged out in the structure that is given."]}}